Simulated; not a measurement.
{"formula": "C10H11BrO", "space_group": "P2_1", "property": "band gap", "method": {"name": "HSE06, without phonons or spin–orbit coupling, but for the values that name the coupling", "program": "dft", "known_error": "In our tests on crystals of molecules or rare-gas atoms, HSE06's gap was 2 to 4.6 eV narrower than our G₀W₀'s and 3.8 narrower than one measured band gap, though 0.3 above one edge of absorption."}, "notes": ["HSE06's band edges were sought on its k-mesh, at points where the ground state's bands lie at or near their edges, and where its own levels pointed to a narrower gap. So a place that symmetry doesn't fix is usually taken from those bands, and is only rough.", "Coordinates of k are in the reciprocal axes of the conventional cell."], "structure": {"cell": {"a": 7.619, "b": 5.077, "c": 11.485, "beta": 102.4}, "sites": [["C", "2a", 0.0269, 0, 0.124], ["C", "2a", 0.0922, 0.3072, 0.2868], ["C", "2a", 0.0857, 0.8939, 0.7385], ["C", "2a", 0.1417, 0.1045, 0.6606], ["C", "2a", 0.1486, 0.1109, 0.2191], ["C", "2a", 0.1497, 0.588, 0.9023], ["C", "2a", 0.2087, 0.7852, 0.8349], ["C", "2a", 0.3426, 0.1008, 0.6659], ["C", "2a", 0.4031, 0.8689, 0.8655], ["C", "2a", 0.4468, 0.1038, 0.7937], ["H", "2a", 0.0681, 0.8453, 0.0707], ["H", "2a", -0.0078, 0.7587, 0.4892], ["H", "2a", 0.1154, 0.2991, 0.6958], ["H", "2a", 0.1861, 0.3921, 0.3618], ["H", "2a", 0.2441, 0.5018, 0.9772], ["H", "2a", 0.2867, 0.0436, 0.2424], ["H", "2a", 0.3799, 0.263, 0.6144], ["H", "2a", 0.4079, 0.2869, 0.8322], ["H", "2a", 0.4088, 0.6141, 0.2026], ["H", "2a", 0.441, 0.9137, 0.9609], ["H", "2a", 0.4871, 0.7017, 0.8513], ["O", "2a", 0.0393, 0.0819, 0.5429], ["Br", "2a", 0.407, 0.7871, 0.5803]], "relaxed_in": "r²SCAN+rVV10", "starting_structure": "a measured one from the Crystallography Open Database"}, "values": {"band_gap_eV": 5.27, "gap_type": "indirect", "valence_top_at": "near k = (0, 0.44, 0.5)", "conduction_bottom_at": "near k = (0.2, 0, −0.37)", "least_direct_gap_eV": 5.36, "least_direct_gap_at": "near k = (0.07, 0, −0.07)", "band_gap_with_spin_orbit_eV": 5.27}, "ground_state": {"method": "r²SCAN+rVV10", "program": "dft", "energy_above_hull_meV_per_atom": 142, "band_gap_eV": 4.45, "magnetic_order": "none"}, "notes_on_the_results": {"notes": ["Spin–orbit coupling doesn't change the gap in r²SCAN on this structure, and so is taken not to change HSE06's."]}, "run_times": {"this_property": ["HSE06 single point with band energies (46 atoms, 12 k-points, bands at 11 k-points): 32 s on 16 vCPUs (AMD EPYC).", "r²SCAN single point (46 atoms, 24 k-points): 19 s on 4 vCPUs (AMD EPYC).", "r²SCAN single point (46 atoms, 96 k-points): 16 s on 16 vCPUs (AMD EPYC).", "r²SCAN single point with band energies, 3 runs (46 atoms, 24 k-points): from 13 s (bands at 23 k-points) to 30 s (bands at 78 k-points) on 16 vCPUs (AMD EPYC), summing to 59 s.", "r²SCAN+SOC single point with band energies (46 atoms, 24 k-points, with a search for the band edges over many further k-points): 2.0 min on 16 vCPUs (AMD EPYC).", "Together these used 62 vCPU-minutes.", "Of these, the runs added for a study of the band edges with spin–orbit coupling (methods run: r²SCAN, r²SCAN+SOC) used 53 vCPU-minutes.", "A calculation may also rest on runs that weren't added for it."]}}